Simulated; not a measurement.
{"formula": "Rh2CuSb", "space_group": "I4/mmm", "property": "optical response and colour of a metal", "method": {"name": "r²SCAN", "program": "dft", "known_error": "In our tests on 21 metals, its reflectance near 633 nm missed the measured one by 4 percentage points in the median, but by 19 to 28 in copper, TiN and AuAl₂, and in an earlier test by 38 in VN."}, "notes": ["The spectrum is that of independent particles, without local fields or spin–orbit coupling. The free electrons' damping isn't calculated, but taken as 0.1 eV. The transitions between bands are smeared by 0.1 eV, and their lifetimes, which would smooth peaks and dips, are left out.", "A reflectance is a flat surface's at normal incidence, and the colour is that of its mirror reflection in daylight. They and ε are means over polarisations. The film is free-standing and has that mean ε, and the sunlight is AM1.5G. The sphere is far smaller than the wavelength, and a value for a range is a mean over photon energy.", "r²SCAN puts the filled d bands of Cu too high, so any transitions from them begin too low, in a true metal by some tenths of an eV.", "The lowest plasmon is taken as the first energy at which ε₁ rises through zero with an ε₂ under 2, or under 5 if that zero is sharp. The strongest peak of energy loss can lie far higher. Over 8 eV ε₁ often grazes zero, so the plasmon can be many eV wide, and another zero could have counted. Its energy hasn't been tested against measurement."], "values": {"unscreened_plasma_energy_of_free_electrons_eV": 5.98, "least_unscreened_plasma_energy_over_polarisations_eV": 5.17, "polarisation_of_plasmon_and_onset": "along c", "lowest_plasmon_eV": 18.24, "interband_onset_eV": null, "reflectance_percent": {"450 nm": 45, "550 nm": 52, "633 nm": 54, "650 nm": 54}, "permittivity_at_633_nm": {"ε1": -1.7, "ε2": 18}, "interband_ε2": {"0.5 eV": 12, "0.75 eV": 12, "1 eV": 17, "1.25 eV": 19, "1.5 eV": 18, "2 eV": 17, "3 eV": 10, "5 eV": 6.4}, "plasmonic_quality_−ε1/ε2_at_633_nm": 0.09, "colour_CIELAB": {"L*": 77, "a*": 0, "b*": 6, "C*": 6}, "sunlight_absorbed_by_an_opaque_piece_percent": 42, "daylight_through_a_10_nm_film_percent": 28, "width_of_hyperbolic_range_eV": 0.0, "absorption_of_a_small_sphere_in_water_um2_per_um3": {"400 to 700 nm": 19, "700 to 1350 nm": 6.4}, "mean_interband_ε2_from_800_to_2500_nm": 16}, "structure": {"cell": {"a": 4.155, "c": 6.77}, "sites": [["Rh", "4d", 0, 0.5, 0.25], ["Cu", "2a", 0, 0, 0], ["Sb", "2b", 0, 0, 0.5]], "relaxed_in": "r²SCAN", "starting_structure": "a calculated one from the Open Quantum Materials Database"}, "ground_state": {"method": "r²SCAN", "program": "dft", "energy_above_hull_meV_per_atom": 0, "magnetic_order": "none"}, "notes_on_the_results": {"notes": ["The free electrons' plasma energy is 5.98 eV (5.2 across c and 7.3 along c). The plasmon is given for light polarised along c, where the crystal conducts best. That polarisation's ε₁ first rises through zero at 3.41 eV, but with an ε₂ of 7.4 that is too damped to count as a plasmon. The lowest zero that is sharp, or has little loss, is the plasmon at 18.24 eV.", "Up to 8 eV, the mean ε₂ of the transitions between bands has local peaks of 19 at 1.3 eV and 8.8 at 5.9 eV. For light polarised along c, the ε₂ of the transitions between bands is already over 1 at 0.3 eV, the lowest energy that is looked at, so no onset is given. A clear window, in which it stays under 1 just above the plasmon, is looked for only where the plasmon lies under 5 eV.", "At 633 nm, depending on the polarisation, it reflects 53% across c and 56% along c, a contrast of 3 points.", "Between 0.5 and 5 eV, a small sphere of it in water absorbs with its most prominent peak at 4.36 eV, where its cross-section for each volume is 47 μm² per μm³ and ε is 0.91 + 6.1i for the polarisation that absorbs most. The sphere's plasmon needs ε₁ near −3.5 and a small ε₂.", "From 1.06 eV to 1.93 eV, ε₁ is negative for one polarisation and positive for another, and that is the widest of several such stretches. But to count as hyperbolic it has to be larger in size than ε₂ in both, and no such range is 0.05 eV wide. Within that stretch it comes nearest at 1.76 eV, where ε is 2.9 + 19i across c and −5.7 + 15i along c."]}, "run_times": {"this_property": ["r²SCAN single point with independent-particle optics (4 atoms, 1,024 k-points, 29 empty bands, k·p interpolation between the k-points): 3.9 min on 4 vCPUs (AMD EPYC)."]}}